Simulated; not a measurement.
{"title": "HF replacing Cl on (*O)₃SiCl, on α-cristobalite SiO₂(101) with 4.9 single silanols per nm²", "sort": "exchange of an end group", "process": "chemical etching, by neutral molecules or atoms in a vacuum, with no ions, light or solvent", "equation": "(*O)₃SiCl + HF(g) → (*O)₃SiF + HCl(g)", "notation": "A star marks an atom that is bound to the rest of the solid, a dot a dangling bond, and (g) one molecule or atom in the gas.", "surface": "α-cristobalite SiO₂(101) with 4.9 single silanols per nm². On the reacting Si atom, Cl took the place of OH.", "molecules": ["HF, hydrogen fluoride"], "series": [{"series": "A molecule breaks one of a surface atom's bonds (the proton's relay: none; the surface: α-cristobalite SiO₂(101) with 4.9 single silanols per nm²; the site: 1; the bond: to Cl; the atom's end groups: Cl; the atom's bonds to the solid: 3)", "what_changes": "the etchant", "here": "HF"}, {"series": "A molecule breaks one of a surface atom's bonds (the etchant: HF; the surface: α-cristobalite SiO₂(101) with 4.9 single silanols per nm²; the site: 1; the bond: to Cl; the atom's end groups: Cl; the atom's bonds to the solid: 3)", "what_changes": "the proton's relay", "here": "none"}, {"series": "A molecule breaks one of a surface atom's bonds (the etchant: HF; the proton's relay: none; the surface: α-cristobalite SiO₂(101) with 4.9 single silanols per nm²; the site: 1; the atom's bonds to the solid: 3; the kind of bond: an end group's)", "what_changes": "the atom's end groups", "here": "Cl, bond to Cl"}, {"series": "A molecule breaks one of a surface atom's bonds (the etchant: HF; the proton's relay: none; the atom's end groups: Cl; the atom's bonds to the solid: 3; the kind of bond: an end group's)", "what_changes": "the surface and its site", "here": "α-cristobalite SiO₂(101) with 4.9 single silanols per nm²; site 1; (*O)₃SiCl; bond to Cl"}], "method": {"slab": "The slab was cut from the bulk crystal, with two sheets of tetrahedra. Its lowest layers are held at the bulk's places, and their cut bonds are capped with H. Its top was annealed with the learned potential PET-MAD-S 1.6, and r²SCAN+rVV10 then chose among several forms. For this record DFT relaxed all but the 40 held atoms of the slab's 111 (Si₃₂H₁₅O₆₃Cl), in a periodic cell of 12.86 by 12.86 Å at 99° (1.63 nm²) that is 22.5 Å high. The cell's sides and the held atoms' places were set beforehand, with our DFT code, another plane-wave PAW code.", "dft": "Plane-wave PAW DFT in VASP 6.6.1, with a cutoff of 500 eV, the Γ point alone, Gaussian smearing of 0.01 eV and a dipole correction. Each gas is one molecule in a box, at the same cutoff. The PAW datasets are VASP's Cl_h, F_GW_new, H_GW, O_GW_new and Si, whose projectors are applied in real space on slabs. Structures were converged on r²SCAN+rVV10's own forces, to 0.03 eV/Å unless a doubt says otherwise, by our optimiser, in which a learned potential only chooses the next point. Each energy is then a single point from a fresh start, with its total moment held at a whole number. Where a closed shell on a slab had orbitals that polarise easily, or a narrow gap, a start with opposed moments was tried too, and a triplet if that won, if the gap was narrow or, in r²SCAN+rVV10, if one atom had filled and empty levels close together. A molecule with a small gap was tried at other total moments. Other methods began from r²SCAN+rVV10's moments, and on a slab kept an open shell's total. The lowest state is given, and that search can miss a lower one. The values in HSE06-D3(BJ), rev-vdW-DF2 and RPBE are such single points on r²SCAN+rVV10's structures, and not those methods' own minima or saddles. RPBE has no dispersion term, so can put a state that dispersion binds, as it does a large adsorbed molecule, far too high. Short launches in RPBE start each run, seed its spins, and print the charges of r²SCAN+rVV10's orbitals, which they then hold still. Their energies and forces, of which VASP can warn, aren't used. HSE06's exact exchange is on VASP's coarser grid (PRECFOCK = Fast), which by an estimate puts about 1% of such cases off by 0.02 to 0.05 eV, or over 10% of a small value.", "search": "Paths were searched with the potential PET-MAD (PET-MAD-S 1.6, learned from r²SCAN without spin), with D3(BJ) added. From 1 choice of reacting atoms it relaxed 170 poses with the bonds half made, tried to climb from 21 of them to saddles, and drove the bonds from 16 other starts, and found 37 paths, repeats included. 5 of the lowest paths were then tried in DFT. The record gives one that runs downhill from the gas if there is one, and otherwise the lowest, preferring those without side reactions. Each saddle has a negative curvature in DFT, and was followed down on both sides. A lower path, or another reaction altogether, may exist. Any barrier between the gas and the path's start wasn't searched for in DFT. Beside those counts, a second search from 32 new starts, with another learned potential, offered DFT two further paths. The path that is given came from it. The lowest product was also sought by a second search, from new starts.", "clusters": "A value “on a cluster” is the slab's in HSE06-D3(BJ), plus the named method's less HSE06-D3(BJ)'s on H4ClFO3Si, which is cut from each structure around the reacting atoms, with H on its 3 cut bonds. A gas is its own cluster. Those runs are PySCF's, all-electron and scalar-relativistic (X2C), with density fitting and no counterpoise correction. The functionals are in x2c-TZVPPall with added diffuse functions, and the VV10 and rVV10 terms are evaluated on densities that were converged without them. CCSD(T) is on restricted Hartree–Fock orbitals in x2c-TZVPPall, with a frozen core, and without the empty natural orbitals that MP2 and HSE06 hardly fill. MP2 adds those orbitals and the step to x2c-QZVPPall with diffuse functions, without extrapolating. Whatever the cluster leaves out, such as most of a molecule's binding by dispersion, stays the hybrid's. As a test of the cut, the change from r²SCAN+rVV10 to HSE06-D3(BJ) in the barrier differs by 0.03 eV between cluster and slab, or 1% of that value. In six steps of deposition, ωB97M-V's values on a cluster lay a mean 0.07 eV (6%) from its values on the whole slab in our DFT code, mostly binding more, and 0.19 eV (25%) for one adsorption.", "zero_point_terms": "They are harmonic, from the vibrations of 7 atoms at and around the reacting bonds, with all the others held. DFT's are from central differences of 0.03 Å, which soften the turning of an X–H, so that a free H₂'s or HF's reads up to about 200i cm⁻¹. "}, "known_errors": ["Where 17 saddles from the same search were set against experiments, mostly for small molecules on silicon and metals, r²SCAN+rVV10's energy from the gas was off by 0.38 eV on average (70% of their mean size), and too low in 16. Against seven measured activation energies of eliminations from silanes, halodisilanes and germanes in the gas, r²SCAN+rVV10 with zero-point terms was off by 0.18 eV on average (8%), and missed our mark on the changes between like reactions (0.28 eV off, or about 100% of their mean size). On those molecules ωB97M-V (7%) and CCSD(T) (5%) met our marks. The highest step of one atom's removal didn't predict the measured activation energies of eight whole etches of Si and SiO₂, and missed our mark. Three of those, all by halogens or their atoms, had a stage for which no path to a stable product was found, and the other five were off by 0.8 eV on average (about 80%). These checks, and any counts of repeated searches, are from calculations in our DFT code, another code. The quickest 26 of 28 steps that were searched afresh in both codes had the same sort of outcome, though in one a search found only a part of the path. Their r²SCAN+rVV10 barriers and other energies differed by a mean 0.018 eV (under 2%), and by at most 0.05 eV but for two reaction energies (0.13 and 0.28 eV), whose searches probably found different products. The other 2 weren't compared.", "In a random 44 steps with a whole barrier, a harder search from another seed moved that by a mean 0.04 eV (3%), and lowered no highest saddle by over 0.05 eV, but in two it found only a barrier 0.3 or 0.5 eV (5 or 48%) higher. Of eight with a partial or stray path, it lowered one by 1.05 eV (75% of those barriers' mean). Of 11 with no barrier, it gave a saddle in one. ", "Energies are electronic ones, extrapolated to no smearing, with no zero-point, thermal or entropy terms and no spin–orbit coupling. They hold for this slab and coverage, and the slab's size wasn't varied for this case."], "doubts": ["Some of these results are doubtful; see the notes after them."], "reacting_bonds": {"mechanism_searched": "The reacting Si atom gains F, and the Cl atom from which it parts gains H.", "site_and_mechanism": "directly", "bonds_to_form": ["Si81–F112", "Cl111–H113"], "bonds_to_break": ["F112–H113", "Si81–Cl111"]}, "outcome": "One saddle was found on the path.", "values": [{"quantity": "barrier", "definition": "The energy of the saddle less that of the adsorbed complex. The path itself starts 0.47 eV above the latter, and no barrier between those two was calculated.", "eV": {"r²SCAN+rVV10": 1.81, "CCSD(T) on a cluster": 2.08, "HSE06-D3(BJ)": 1.92, "rev-vdW-DF2": 1.74, "RPBE": 1.8, "ωB97M-V on a cluster": 1.93}, "agreement": "The slab's 3 methods with dispersion span 0.18 eV, or 10% of r²SCAN+rVV10's value.", "zero_point_term_to_add_eV": {"r²SCAN+rVV10": -0.07}}, {"quantity": "saddle's energy from the gas", "definition": "The energy of the saddle less that of the reactants apart. It's negative where the saddle lies below the gas's level.", "eV": {"r²SCAN+rVV10": 1.09, "CCSD(T) on a cluster": 1.4, "HSE06-D3(BJ)": 1.24, "rev-vdW-DF2": 1.09, "RPBE": 1.39, "ωB97M-V on a cluster": 1.25}, "agreement": "The slab's 3 methods with dispersion agree on the sign, and span 0.15 eV, or 14% of r²SCAN+rVV10's value. RPBE, without dispersion, has the same sign as r²SCAN+rVV10.", "zero_point_term_to_add_eV": {"r²SCAN+rVV10": 0.01}}, {"quantity": "reverse barrier", "definition": "The energy of the saddle less that of the path's end.", "eV": {"r²SCAN+rVV10": 1.96, "CCSD(T) on a cluster": 2.25, "HSE06-D3(BJ)": 2.01, "rev-vdW-DF2": 1.86, "RPBE": 2.05, "ωB97M-V on a cluster": 2.06}, "agreement": "The slab's 3 methods with dispersion span 0.15 eV, or 8% of r²SCAN+rVV10's value.", "zero_point_term_to_add_eV": {"r²SCAN+rVV10": -0.01}}, {"quantity": "adsorption energy", "definition": "The energy of the adsorbed complex less that of the reactants apart. It's negative where the gas binds, before it reacts. Only places near the reacting sites were searched.", "eV": {"r²SCAN+rVV10": -0.72, "CCSD(T) on a cluster": -0.67, "HSE06-D3(BJ)": -0.68, "rev-vdW-DF2": -0.65, "RPBE": -0.41, "ωB97M-V on a cluster": -0.68}, "agreement": "The slab's 3 methods with dispersion agree on the sign, and span 0.07 eV, or 10% of r²SCAN+rVV10's value. RPBE, without dispersion, has the same sign as r²SCAN+rVV10.", "zero_point_term_to_add_eV": {"r²SCAN+rVV10": 0.08}}, {"quantity": "reaction energy", "definition": "The energy of the products apart less that of the reactants apart. It's negative where the step releases energy. The surface after was relaxed from this path's end, and may not be in its lowest form.", "eV": {"r²SCAN+rVV10": -0.53, "CCSD(T) on a cluster": -0.54, "HSE06-D3(BJ)": -0.43, "rev-vdW-DF2": -0.46, "RPBE": -0.58, "ωB97M-V on a cluster": -0.49}, "agreement": "The slab's 3 methods with dispersion agree on the sign, and span 0.10 eV, or 19% of r²SCAN+rVV10's value. RPBE, without dispersion, has the same sign as r²SCAN+rVV10.", "zero_point_term_to_add_eV": {"r²SCAN+rVV10": -0.03}}, {"quantity": "reaction energy before anything leaves", "definition": "The energy of the path's end less that of the reactants apart.", "eV": {"r²SCAN+rVV10": -0.87, "CCSD(T) on a cluster": -0.84, "HSE06-D3(BJ)": -0.76, "rev-vdW-DF2": -0.77, "RPBE": -0.66, "ωB97M-V on a cluster": -0.81}, "agreement": "The slab's 3 methods with dispersion agree on the sign, and span 0.11 eV, or 13% of r²SCAN+rVV10's value. RPBE, without dispersion, has the same sign as r²SCAN+rVV10.", "zero_point_term_to_add_eV": {"r²SCAN+rVV10": 0.02}}, {"quantity": "desorption energy of what leaves", "definition": "The energy of the products apart less that of the path's end. It includes the surface's relaxation afterwards, and no barrier to it was searched for.", "eV": {"r²SCAN+rVV10": 0.34, "CCSD(T) on a cluster": 0.31, "HSE06-D3(BJ)": 0.34, "rev-vdW-DF2": 0.31, "RPBE": 0.07, "ωB97M-V on a cluster": 0.32}, "agreement": "The slab's 3 methods with dispersion agree on the sign, and span 0.03 eV, or 9% of r²SCAN+rVV10's value. RPBE, without dispersion, has the same sign as r²SCAN+rVV10.", "zero_point_term_to_add_eV": {"r²SCAN+rVV10": -0.05}}], "rate_constants": {"about": "log₁₀ of rates in s⁻¹ over one saddle at one site, by harmonic transition-state theory. Each takes its method's energies, and r²SCAN+rVV10's quantum vibrations of the atoms that the zero-point terms cover, with those under 50 cm⁻¹ raised to that. The spread is that of the methods with dispersion. It isn't the whole error, since tunnelling, other paths, anharmonic motion and the other atoms' entropy are left out. None is given where a barrier is too low for the theory, or from a molecule that the method binds by under 3kT. They haven't been checked against measurements, and aren't rates of growth or etching.", "tables": [{"of": "From the gas over the saddle. It's for a free site and an ideal gas at 1 Torr, and holds while adsorbed molecules mostly desorb again. None is given where they would mostly fill the site.", "rates": [{"celsius": 25, "log10_per_second": {"r²SCAN+rVV10": null, "CCSD(T) on a cluster": null, "HSE06-D3(BJ)": null, "rev-vdW-DF2": -15.6, "RPBE": -20.7, "ωB97M-V on a cluster": null}}, {"celsius": 250, "log10_per_second": {"r²SCAN+rVV10": -7.8, "CCSD(T) on a cluster": -10.8, "HSE06-D3(BJ)": -9.2, "rev-vdW-DF2": -7.8, "RPBE": -10.7, "ωB97M-V on a cluster": -9.3}, "spread_in_decades": 3.0}, {"celsius": 600, "log10_per_second": {"r²SCAN+rVV10": -3.6, "CCSD(T) on a cluster": -5.4, "HSE06-D3(BJ)": -4.4, "rev-vdW-DF2": -3.5, "RPBE": -5.3, "ωB97M-V on a cluster": -4.4}, "spread_in_decades": 1.9}]}, {"of": "From the adsorbed complex over the saddle. The molecule can desorb instead, so this doesn't rank gases by how readily they react.", "rates": [{"celsius": 25, "log10_per_second": {"r²SCAN+rVV10": -16.8, "CCSD(T) on a cluster": -21.3, "HSE06-D3(BJ)": -18.6, "rev-vdW-DF2": -15.5, "RPBE": -16.5, "ωB97M-V on a cluster": -18.8}, "spread_in_decades": 5.8}, {"celsius": 250, "log10_per_second": {"r²SCAN+rVV10": -4.0, "CCSD(T) on a cluster": -6.6, "HSE06-D3(BJ)": -5.1, "rev-vdW-DF2": -3.3, "RPBE": -3.9, "ωB97M-V on a cluster": -5.2}, "spread_in_decades": 3.3}, {"celsius": 600, "log10_per_second": {"r²SCAN+rVV10": 2.7, "CCSD(T) on a cluster": 1.2, "HSE06-D3(BJ)": 2.1, "rev-vdW-DF2": 3.2, "RPBE": 2.8, "ωB97M-V on a cluster": 2.0}, "spread_in_decades": 2.0}]}, {"of": "Backwards from the path's end over the saddle. The molecule can desorb instead, so this doesn't rank gases by how readily they react.", "rates": [{"celsius": 25, "log10_per_second": {"r²SCAN+rVV10": -20.9, "CCSD(T) on a cluster": -25.7, "HSE06-D3(BJ)": -21.6, "rev-vdW-DF2": -19.2, "RPBE": null, "ωB97M-V on a cluster": -22.5}, "spread_in_decades": 6.5}, {"celsius": 250, "log10_per_second": {"r²SCAN+rVV10": -6.8, "CCSD(T) on a cluster": -9.5, "HSE06-D3(BJ)": -7.2, "rev-vdW-DF2": -5.8, "RPBE": null, "ωB97M-V on a cluster": -7.7}, "spread_in_decades": 3.7}, {"celsius": 600, "log10_per_second": {"r²SCAN+rVV10": 0.7, "CCSD(T) on a cluster": -1.0, "HSE06-D3(BJ)": 0.4, "rev-vdW-DF2": 1.3, "RPBE": null, "ωB97M-V on a cluster": 0.1}, "spread_in_decades": 2.3}]}]}, "notes": ["A separate search over sites and conformers found no product of this equation alone that lies more than 0.05 eV below this path's."], "states": {"about": "All of these are r²SCAN+rVV10's, unless a key names another method. An atom's number is its place in the cell, and a bonded neighbour is any atom within about 1.3 times the sum of the covalent radii, which at a saddle can be a mere contact. Energies count from the surface before the step, with any arriving gas far away. An imaginary wavenumber is from DFT's curvature along a direction that the optimiser's model gave, so its size is roughly a lower limit. Stiff vibrations are the harmonic ones above 1300 cm⁻¹, of the atoms around the reacting bonds alone. A slab's gap and edges are those of the whole thin slab at its k-points, surface states and underside included, so they aren't the material's own. Where a molecule has no bound empty level, its LUMO is a state of its box. The dipole is the whole cell's, and is positive where its positive end is on top. Bader's charges are from VASP's smooth valence density, in basins that critic2 found, and in tests lay up to 0.23 e from those of our DFT code (about 6% of Si's, and 10% of H's). ", "in_order": [{"state": "the surface before the step", "is": "a minimum", "lengths_Å": {"Si81–Cl111": 2.04}, "bonded_neighbours_Å": {"Si81": "O85 1.61, O78 1.61, O57 1.61, Cl111 2.04", "Cl111": "Si81 2.04"}, "bader_charges_e": {"Si81": 3.18, "Cl111": -0.76}, "gap_eV": {"r²SCAN+rVV10": 6.64, "HSE06-D3(BJ)": 7.7}, "band_edges_from_the_vacuum_eV": {"r²SCAN+rVV10": {"highest_filled": -8.23, "lowest_empty": -1.58}, "HSE06-D3(BJ)": {"highest_filled": -9.13, "lowest_empty": -1.43}}, "dipole_e_Å": -0.13}, {"state": "the arriving gas", "is": "a molecule of HF", "lengths_Å": {"F112–H113": 0.92}, "stiff_vibrations_per_cm": [4055], "bonded_neighbours_Å": {"F112": "H113 0.92", "H113": "F112 0.92"}, "bader_charges_e": {"F112": -0.77, "H113": 0.77}, "homo_lumo_gap_eV": {"r²SCAN+rVV10": 9.72, "HSE06-D3(BJ)": 10.73}}, {"state": "the adsorbed complex", "is": "a minimum off the path, the lowest that was found with the gas whole, which may lie at another site", "energy_eV": -0.72, "lengths_Å": {"F112–H113": 0.97, "H113–O100": 1.54, "F112–H110": 1.79}, "stiff_vibrations_per_cm": [3006], "bonded_neighbours_Å": {"O100": "H104 0.97, Si76 1.65", "H110": "O107 0.97", "F112": "H113 0.97", "H113": "F112 0.97"}, "bader_charges_e": {"O100": -1.47, "H110": 0.7, "F112": -0.8, "H113": 0.76, "sum over the atoms from the gas": -0.04}, "gap_eV": {"r²SCAN+rVV10": 6.6, "HSE06-D3(BJ)": 7.71}, "dipole_e_Å": -0.2}, {"state": "the path's start", "is": "a minimum", "energy_eV": -0.25, "lengths_Å": {"Si81–F112": 3.81, "Cl111–H113": 2.38, "F112–H113": 0.93, "Si81–Cl111": 2.04}}, {"state": "the saddle", "is": "a saddle", "energy_eV": 1.09, "lengths_Å": {"Si81–F112": 1.93, "Cl111–H113": 1.67, "F112–H113": 1.05, "Si81–Cl111": 2.38}, "angles_deg": {"H113–F112–Si81": 91, "Cl111–Si81–F112": 71, "F112–H113–Cl111": 135, "Si81–Cl111–H113": 63}, "imaginary_wavenumber_per_cm": 247, "stiff_vibrations_per_cm": [2100], "bonded_neighbours_Å": {"Si81": "O85 1.60, O78 1.62, O57 1.64, F112 1.93, Cl111 2.38", "Cl111": "H113 1.67, Si81 2.38", "F112": "H113 1.05, Si81 1.93", "H113": "F112 1.05, Cl111 1.67"}, "bader_charges_e": {"Si81": 3.19, "Cl111": -0.67, "F112": -0.8, "H113": 0.67}, "gap_eV": {"r²SCAN+rVV10": 6.46, "HSE06-D3(BJ)": 7.36}, "dipole_e_Å": 0.06}, {"state": "the path's end", "is": "a minimum", "energy_eV": -0.87, "lengths_Å": {"Si81–F112": 1.59, "Cl111–H113": 1.29, "F112–H113": 1.93, "Si81–Cl111": 4.2}, "stiff_vibrations_per_cm": [2818], "bonded_neighbours_Å": {"Si81": "F112 1.59, O85 1.60, O57 1.61, O78 1.61", "Cl111": "H113 1.29", "F112": "Si81 1.59", "H113": "Cl111 1.29"}, "bader_charges_e": {"Si81": 3.26, "Cl111": -0.33, "F112": -0.84, "H113": 0.35}, "gap_eV": {"r²SCAN+rVV10": 6.71, "HSE06-D3(BJ)": 7.78}, "dipole_e_Å": -0.11}, {"state": "the surface after the step", "is": "a minimum", "lengths_Å": {"Si81–F112": 1.58}, "bonded_neighbours_Å": {"Si81": "F112 1.58, O85 1.61, O57 1.61, O78 1.61", "F112": "Si81 1.58"}, "bader_charges_e": {"Si81": 3.26, "F112": -0.84}, "gap_eV": {"r²SCAN+rVV10": 6.68, "HSE06-D3(BJ)": 7.75}, "band_edges_from_the_vacuum_eV": {"r²SCAN+rVV10": {"highest_filled": -8.21, "lowest_empty": -1.52}, "HSE06-D3(BJ)": {"highest_filled": -9.14, "lowest_empty": -1.4}}, "dipole_e_Å": -0.06}, {"state": "the leaving gas", "is": "a molecule of HCl", "lengths_Å": {"Cl111–H113": 1.28}, "stiff_vibrations_per_cm": [2971], "bonded_neighbours_Å": {"Cl111": "H113 1.28", "H113": "Cl111 1.28"}, "bader_charges_e": {"Cl111": -0.29, "H113": 0.29}, "homo_lumo_gap_eV": {"r²SCAN+rVV10": 7.8, "HSE06-D3(BJ)": 8.31}}]}, "structures": {"about": "Positions in Å of the reacting groups and the atoms that hold them, with the vacuum along +z. The minima and saddles are r²SCAN+rVV10's. The slab is periodic in its plane, so two bonded atoms may be printed a cell apart.", "the path's start": "O57 5.28 11.15 11.65; O78 3.74 13.10 12.43; Si81 5.11 12.32 12.75; O85 6.35 13.33 12.82; Cl111 4.98 11.49 14.62; F112 8.27 11.65 14.76; H113 7.34 11.68 14.79", "the saddle": "O57 5.28 11.17 11.76; O78 3.78 13.08 12.37; Si81 5.13 12.35 12.88; O85 6.42 13.31 12.87; Cl111 4.40 12.97 15.06; F112 5.76 11.05 14.16; H113 5.34 11.59 14.95", "the path's end": "O57 5.28 11.15 11.67; O78 3.74 13.14 12.41; Si81 5.10 12.34 12.73; O85 6.36 13.33 12.83; Cl111 2.88 13.17 16.21; F112 4.91 11.72 14.19; H113 3.58 12.48 15.37"}, "notes_on_the_results": {"doubts": ["The path's start lies 0.47 eV above the adsorbed complex. No path up to it was converged, so a higher saddle may lie there."]}, "run_times": ["search for the step's paths with the learned potential PET-MAD and D3(BJ) (113 atoms): 2,586 s on 16 vCPUs (AMD EPYC).", "starts for a second search with the learned potential PET-MAD and D3(BJ) (113 atoms): 437 s on 8 vCPUs (AMD EPYC).", "searches for saddles and their ends with a learned potential, and not DFT (113 atoms): 41 s on one shared H100.", "single points on a second search's paths with the learned potential PET-MAD and D3(BJ) (113 atoms): 197 s on 4 vCPUs (AMD EPYC).", "search for the lowest product with the learned potential PET-MAD and D3(BJ) (113 atoms): 370 s on 16 vCPUs (AMD EPYC).", "first guesses at the step's saddles with the learned potential PET-MAD and D3(BJ) (113 atoms): 515 s on 16 vCPUs (AMD EPYC).", "relaxations with a learned potential, and not DFT (111 atoms): 23 s on one shared H100.", "checks of the proposed structures with the learned potential PET-MAD and D3(BJ) (113 atoms): 47 s on 8 vCPUs (AMD EPYC).", "single points of a molecule or a capped cluster in HSE06-D3(BJ), ωB97M-V, r²SCAN+rVV10, in a triple-zeta basis, in PySCF, 7 runs (2 to 10 atoms): 9 to 67 s each on 8 vCPUs (AMD EPYC, Intel Xeon).", "CCSD(T) of a molecule or a capped cluster in a triple-zeta basis, with MP2 in a quadruple-zeta one, in PySCF, 7 runs (2 to 10 atoms): 7 to 133 s each on 8 vCPUs (AMD EPYC, Intel Xeon)."]}